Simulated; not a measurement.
{"formula": "C5H12N2S", "space_group": "C2/c", "property": "electric field gradients and quadrupole couplings", "method": {"name": "r²SCAN+rVV10", "program": "dft", "known_error": "In our tests on 74 crystals, 83 quadrupole couplings of various elements lay typically 10% from the measured ones, and within 25% four times in five, though small ones can be far off."}, "notes": ["The gradients are for atoms at rest. Vzz is the tensor's principal value of largest size. A coupling is the size of eQVzz/h, for the isotope's tabulated quadrupole moment Q (Stone, IAEA, INDC(NDS)-0833, 2021). A site's number counts its element's sites in the structure's order.", "Our tests had no ²H, and no ¹⁴N in a molecule. Where water or a CH₃, NH₃ or NH₄ group turns, a measured coupling is an average, and can be far smaller.", "The remaining notes are on the crystal's structure and ground state.", "In a crystal of molecules, the gap in r²SCAN+rVV10 was typically 35 to 45% narrower than by G₀W₀ in our tests."], "caution": "Some of these results are doubtful; see the notes after them.", "structure": {"cell": {"a": 5.273, "b": 11.979, "c": 10.82, "beta": 95.93}, "sites": [["C", "4e", 0, 0.036, 0.25], ["C", "8f", 0.0133, 0.2005, 0.114], ["C", "8f", 0.1901, 0.4533, 0.9037], ["H", "8f", 0.026, 0.1886, 0.4866], ["H", "8f", 0.049, 0.3892, 0.9189], ["H", "8f", 0.0971, 0.477, 0.3531], ["H", "8f", 0.1468, 0.2699, 0.1319], ["H", "8f", 0.1628, 0.2211, 0.347], ["H", "8f", 0.2247, 0.0179, 0.0052], ["N", "8f", 0.1199, 0.0963, 0.1671], ["S", "4e", 0, 0.8947, 0.25]], "relaxed_in": "r²SCAN+rVV10", "starting_structure": "a measured one from the Crystallography Open Database"}, "values": {"sites": {"C1": {"Vzz_1e21_V_per_m2": 1.94, "asymmetry": 0.58}, "C2": {"Vzz_1e21_V_per_m2": 3.46, "asymmetry": 0.05}, "C3": {"Vzz_1e21_V_per_m2": 3.06, "asymmetry": 0.21}, "H1": {"Vzz_1e21_V_per_m2": 2.6, "asymmetry": 0.08, "isotope": "2H", "quadrupole_coupling_size_MHz": 0.18, "highest_NQR_line_MHz": 0.138}, "H2": {"Vzz_1e21_V_per_m2": 2.74, "asymmetry": 0.08, "isotope": "2H", "quadrupole_coupling_size_MHz": 0.189, "highest_NQR_line_MHz": 0.146}, "H3": {"Vzz_1e21_V_per_m2": 2.76, "asymmetry": 0.08, "isotope": "2H", "quadrupole_coupling_size_MHz": 0.191, "highest_NQR_line_MHz": 0.147}, "H4": {"Vzz_1e21_V_per_m2": 2.62, "asymmetry": 0.08, "isotope": "2H", "quadrupole_coupling_size_MHz": 0.181, "highest_NQR_line_MHz": 0.139}, "H5": {"Vzz_1e21_V_per_m2": 2.76, "asymmetry": 0.07, "isotope": "2H", "quadrupole_coupling_size_MHz": 0.191, "highest_NQR_line_MHz": 0.146}, "H6": {"Vzz_1e21_V_per_m2": 2.67, "asymmetry": 0.08, "isotope": "2H", "quadrupole_coupling_size_MHz": 0.185, "highest_NQR_line_MHz": 0.142}, "N": {"Vzz_1e21_V_per_m2": -9.89, "asymmetry": 0.07, "Vzz_axis": "at 82° to its shortest bond (to C)", "isotope": "14N", "quadrupole_coupling_size_MHz": 4.89, "highest_NQR_line_MHz": 3.75}, "S": {"Vzz_1e21_V_per_m2": 20.1, "asymmetry": 0.82, "isotope": "33S", "quadrupole_coupling_size_MHz": 33.8, "highest_NQR_line_MHz": 18.7}}}, "ground_state": {"method": "r²SCAN+rVV10", "program": "dft", "energy_above_hull_meV_per_atom": 147, "magnetic_order": "none"}, "notes_on_the_results": {"notes": ["Among the atoms of N, Vzz lies along 2 different directions.", "By Löwdin's projections, N's p orbital along the axis of Vzz holds 1.60 electrons, and the two across it 1.16 each on average. These counts move charge from anions to cations, so they compare only between sites with like neighbours, and to about 0.03 electron. In our tests such counts followed large changes of a gradient, but not always those of about 10%.", "Where the asymmetry is near 1, Vzz's sign and axis say little.", "The remaining notes are on the crystal's structure and ground state.", "Another structure of this formula, in space group P2_1/c, made of separate C₅H₁₂N₂S molecules whose atoms are bonded differently, lies 54 meV per atom below the crystal."]}, "run_times": {"this_property": ["r²SCAN+rVV10 single point with electric field gradients (40 atoms, 147 k-points): 9 s on 16 vCPUs (AMD EPYC).", "r²SCAN+rVV10 single point (40 atoms, 147 k-points): 14 s on 16 vCPUs (AMD EPYC).", "Together these used 6.1 vCPU-minutes."]}}